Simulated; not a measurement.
{"material": "amorphous Nb₀.₉Si₀.₁O₂.₄₅ on 4H-SiC", "family": "amorphous insulators on GaN and silicon carbide", "design": {"channel": "4H-SiC", "host": "Nb", "guest": "Si", "share": 0.1, "nitrogen": 0}, "what": "one cell of amorphous Nb₀.₉Si₀.₁O₂.₄₅", "formula": "Nb26O71Si3", "method": "Quenched from the melt with the learned potential PET-MAD, which also gave the vibrations, and relaxed with its cell in r²SCAN (our DFT code). The gap with vibrations is from one snapshot, so its difference from the gap at rest is noisy. A gap is at Γ. It passes over one filled level for every 20 anions, and up to as many empty ones that are spread over fewer than ten atoms. The number of empty levels that are passed over is 0 in r²SCAN, 0 in HSE06, and in dielectric-dependent PBE0 0 at rest and 1 in the snapshot. So those four gaps may not all end on the same level. With no empty level passed over in each, and the same filled ones, the gaps would be 3.43, 4.45, 5.16 and 4.76 eV. Our DFT code is version 0.2.0, and VASP is version 6.6.1, in our patched build r10. PET-MAD gives forces in two ways, as the gradient of its energy and by a quicker direct prediction, which needn't agree with it. This cell was quenched with the gradient, and the glasses in the method's own check against measurements with the direct forces. The optical permittivity is from r²SCAN in VASP.", "check_against_measurements": {"summary": "Barriers for holes were compared with 18 photoemission values from three groups, mostly of simple oxides on GaN. A change of insulator within one group's values was 0.63 eV off, against 1.03 eV for predicting no change, but among the metal oxides alone it was hardly better than predicting no change. Barriers for electrons failed the same check (1.6 eV off, no better than no change), and oxynitrides, the interface's own dipole and the other properties are unchecked.", "properties": {"barrier for holes": {"bar": "missed, with an error in a change of 0.63 eV, where 0.5 was allowed and predicting no change gives 1.03", "least_change_taken_as_resolved": "0.65 eV"}}, "failed": {"barrier for electrons": "an error in a change of 1.63 eV, against a bar of 0.50 and 1.60 for predicting no change"}}, "known_limit": "Against 12 measured cases on GaN and SiC, ten of this method's conduction edges were within about 0.8 eV, as often high as low. MgO's was about 3 eV too low, and that of an oxide of Al and Ti 1.5 eV too high. So a change in the barrier for electrons between insulators was no better than predicting none.", "caveats": ["By our own rule, a cell is partly crystallised if its cations' strongest Bragg peak is over half a perfect crystal's. Glassy ones have 0.15 to 0.4 of it, and some lie between.", "The hybrid's gaps of these glasses can miss those of real films by about 2 eV either way. Silica's is 9.9 eV against a measured 8.9 (Afanas'ev and Stesmans, 2000), and MgO's barriers on GaN are 2.3 eV for holes and 0.1 for electrons, against a measured 1.2 and 2.8 (Supardan and colleagues, 2019)."], "quench_ps": 14.4, "partly_crystallised": false, "density_g_cm3": 3.893, "optical_permittivity_zz": 4.087, "gap_ev": {"r2scan": 3.433, "hse06": 4.445, "dielectric_dependent_pbe0": 5.159, "dielectric_dependent_pbe0_with_vibrations": 4.775}, "cations": {"Nb": {"anions_around": 5.462, "median_bond_angstrom": 1.943}, "Si": {"anions_around": 4.0, "median_bond_angstrom": 1.631}}, "largest_force_left_ev_angstrom": 0.045, "structure_from_learned_potential": {"lattice_angstrom": [[11.63, 0.0, 0.0], [0.0, 11.63, 0.0], [0.0, 0.0, 11.63]], "sites_fractional": [["O", 0.6391, 0.6287, 0.1457], ["Nb", 0.9684, 0.0704, 0.652], ["Nb", 0.4135, 0.1713, 0.4679], ["O", 0.5813, 0.5215, 0.4809], ["Nb", 0.0975, 0.7792, 0.6545], ["O", 0.2433, 0.2069, 0.4603], ["O", 0.3346, 0.192, 0.9528], ["Nb", 0.7058, 0.6345, 0.4987], ["O", 0.0302, 0.383, 0.1065], ["O", 0.1132, 0.2025, 0.9753], ["Nb", 0.3049, 0.4855, 0.1437], ["O", 0.6004, 0.896, 0.2876], ["O", 0.9206, 0.4172, 0.6822], ["O", 0.0181, 0.5629, 0.3765], ["O", 0.1473, 0.7624, 0.8186], ["Nb", 0.5839, 0.3788, 0.9634], ["O", 0.9868, 0.7705, 0.2845], ["O", 0.3211, 0.7187, 0.982], ["Nb", 0.9623, 0.7218, 0.1305], ["O", 0.0947, 0.694, 0.0475], ["O", 0.6704, 0.7921, 0.4869], ["Nb", 0.5493, 0.4353, 0.6093], ["O", 0.3601, 0.0476, 0.5644], ["O", 0.2578, 0.8171, 0.62], ["O", 0.9338, 0.7577, 0.7318], ["O", 0.7021, 0.4313, 0.057], ["O", 0.5021, 0.819, 0.0677], ["O", 0.5902, 0.6517, 0.9025], ["O", 0.0759, 0.6108, 0.6583], ["Nb", 0.5506, 0.9041, 0.4582], ["O", 0.6107, 0.4105, 0.2743], ["O", 0.837, 0.61, 0.5822], ["O", 0.0064, 0.1195, 0.5001], ["O", 0.5267, 0.2551, 0.031], ["O", 0.8651, 0.9335, 0.858], ["O", 0.3176, 0.2566, 0.719], ["Si", 0.0541, 0.6965, 0.3829], ["O", 0.9309, 0.1014, 0.0314], ["Nb", 0.3409, 0.8901, 0.991], ["O", 0.0523, 0.1089, 0.2344], ["O", 0.2882, 0.8694, 0.172], ["O", 0.1796, 0.3535, 0.8352], ["O", 0.6903, 0.3009, 0.8609], ["Si", 0.6727, 0.6546, 0.7904], ["Nb", 0.8675, 0.9565, 0.0156], ["O", 0.5554, 0.061, 0.4597], ["O", 0.501, 0.8841, 0.6155], ["Nb", 0.9349, 0.5694, 0.7237], ["Nb", 0.0113, 0.4381, 0.2634], ["O", 0.4961, 0.2949, 0.5333], ["Nb", 0.0562, 0.381, 0.9467], ["O", 0.8555, 0.3968, 0.2753], ["O", 0.7158, 0.9842, 0.0705], ["Nb", 0.1137, 0.1546, 0.3847], ["O", 0.0142, 0.9178, 0.0884], ["O", 0.0642, 0.3071, 0.3457], ["Nb", 0.2287, 0.1792, 0.8384], ["O", 0.3965, 0.8865, 0.839], ["O", 0.8356, 0.1715, 0.6954], ["O", 0.2757, 0.5595, 0.807], ["O", 0.1905, 0.7196, 0.3528], ["O", 0.2642, 0.0399, 0.7627], ["Nb", 0.5757, 0.9602, 0.1452], ["Nb", 0.8087, 0.313, 0.7548], ["O", 0.497, 0.4097, 0.7947], ["O", 0.8392, 0.7899, 0.0563], ["Nb", 0.19, 0.6458, 0.9164], ["O", 0.4663, 0.4914, 0.0109], ["Nb", 0.5169, 0.6515, 0.0564], ["Nb", 0.7236, 0.4856, 0.2196], ["O", 0.032, 0.535, 0.875], ["Nb", 0.3551, 0.9304, 0.6797], ["Nb", 0.3989, 0.1781, 0.13], ["Nb", 0.0954, 0.0738, 0.0832], ["O", 0.037, 0.764, 0.5023], ["O", 0.4068, 0.8543, 0.3984], ["O", 0.1842, 0.4894, 0.2428], ["O", 0.6932, 0.3733, 0.6479], ["Nb", 0.2636, 0.861, 0.3233], ["O", 0.1866, 0.9905, 0.3726], ["O", 0.2063, 0.9768, 0.9838], ["Si", 0.8331, 0.8551, 0.7438], ["O", 0.8413, 0.9516, 0.6454], ["O", 0.433, 0.0138, 0.0503], ["O", 0.358, 0.3347, 0.1606], ["O", 0.5473, 0.1078, 0.1895], ["Nb", 0.3367, 0.4158, 0.7579], ["O", 0.6136, 0.6016, 0.6731], ["O", 0.3991, 0.614, 0.1759], ["O", 0.062, 0.9365, 0.6639], ["O", 0.9207, 0.3283, 0.8862], ["O", 0.7492, 0.6007, 0.3518], ["O", 0.3777, 0.4684, 0.6159], ["O", 0.251, 0.1202, 0.1506], ["O", 0.7131, 0.7875, 0.7619], ["O", 0.0628, 0.1459, 0.7499], ["O", 0.9169, 0.5757, 0.1623], ["O", 0.4046, 0.1771, 0.3142], ["O", 0.2126, 0.4921, 0.012], ["O", 0.7902, 0.5795, 0.8128]]}, "structure_after_r2scan": {"lattice_angstrom": [[11.418, -0.148, -0.348], [-0.148, 11.687, -0.095], [-0.348, -0.095, 11.633]], "sites_fractional": [["O", 0.6486, 0.6366, 0.139], ["Nb", 0.9567, 0.069, 0.6461], ["Nb", 0.4185, 0.1648, 0.4695], ["O", 0.5779, 0.5199, 0.4709], ["Nb", 0.0877, 0.7813, 0.6559], ["O", 0.2468, 0.2014, 0.4567], ["O", 0.3395, 0.188, 0.9534], ["Nb", 0.7048, 0.6317, 0.4823], ["O", 0.0345, 0.3784, 0.1074], ["O", 0.1173, 0.2089, 0.9717], ["Nb", 0.3137, 0.4836, 0.1497], ["O", 0.6011, 0.91, 0.3025], ["O", 0.9105, 0.4151, 0.6875], ["O", 0.0232, 0.5624, 0.3734], ["O", 0.1489, 0.7618, 0.8214], ["Nb", 0.5817, 0.3805, 0.96], ["O", 0.9837, 0.7678, 0.2768], ["O", 0.327, 0.717, 0.9846], ["Nb", 0.9669, 0.7173, 0.1194], ["O", 0.1055, 0.6933, 0.05], ["O", 0.6688, 0.7876, 0.4909], ["Nb", 0.5423, 0.4462, 0.607], ["O", 0.3658, 0.0499, 0.5725], ["O", 0.2516, 0.8222, 0.6246], ["O", 0.9262, 0.7585, 0.7298], ["O", 0.712, 0.4415, 0.0432], ["O", 0.507, 0.8243, 0.0752], ["O", 0.5839, 0.6573, 0.9017], ["O", 0.0653, 0.6133, 0.6602], ["Nb", 0.5566, 0.9085, 0.4767], ["O", 0.6129, 0.4205, 0.2554], ["O", 0.8261, 0.6004, 0.5827], ["O", 0.9994, 0.1136, 0.4967], ["O", 0.5311, 0.2613, 0.0378], ["O", 0.8595, 0.9378, 0.8517], ["O", 0.3157, 0.255, 0.7186], ["Si", 0.0526, 0.698, 0.3791], ["O", 0.9377, 0.0967, 0.0186], ["Nb", 0.341, 0.8873, 0.997], ["O", 0.05, 0.1096, 0.2298], ["O", 0.2866, 0.8682, 0.1737], ["O", 0.1802, 0.3534, 0.8311], ["O", 0.6807, 0.2932, 0.8584], ["Si", 0.665, 0.6562, 0.7922], ["Nb", 0.8684, 0.9506, 0.0124], ["O", 0.5668, 0.065, 0.4793], ["O", 0.506, 0.8887, 0.6285], ["Nb", 0.9278, 0.5667, 0.729], ["Nb", 0.0195, 0.4343, 0.2646], ["O", 0.4885, 0.2983, 0.529], ["Nb", 0.0643, 0.3711, 0.9508], ["O", 0.8584, 0.3972, 0.269], ["O", 0.7289, 0.9732, 0.088], ["Nb", 0.1081, 0.1496, 0.3844], ["O", 0.0174, 0.9167, 0.0925], ["O", 0.0653, 0.3053, 0.3486], ["Nb", 0.229, 0.1797, 0.8354], ["O", 0.3978, 0.8945, 0.8493], ["O", 0.8241, 0.1684, 0.6891], ["O", 0.2764, 0.5581, 0.8095], ["O", 0.1914, 0.7231, 0.357], ["O", 0.26, 0.0387, 0.7611], ["Nb", 0.5848, 0.9673, 0.159], ["Nb", 0.7989, 0.3064, 0.7564], ["O", 0.4934, 0.4126, 0.7954], ["O", 0.8471, 0.779, 0.0277], ["Nb", 0.1858, 0.6403, 0.9134], ["O", 0.4679, 0.4911, 0.0122], ["Nb", 0.5164, 0.6569, 0.0537], ["Nb", 0.7325, 0.4917, 0.2081], ["O", 0.0344, 0.5346, 0.8751], ["Nb", 0.3564, 0.9343, 0.6866], ["Nb", 0.4125, 0.181, 0.1369], ["Nb", 0.1019, 0.0733, 0.0819], ["O", 0.0307, 0.7619, 0.4991], ["O", 0.4083, 0.862, 0.4079], ["O", 0.1953, 0.4872, 0.2473], ["O", 0.6823, 0.3767, 0.6507], ["Nb", 0.2628, 0.8641, 0.3243], ["O", 0.1819, 0.9895, 0.3707], ["O", 0.2047, 0.9742, 0.9831], ["Si", 0.8251, 0.855, 0.739], ["O", 0.826, 0.9466, 0.6368], ["O", 0.433, 0.0148, 0.0694], ["O", 0.37, 0.3346, 0.1703], ["O", 0.5704, 0.1208, 0.1928], ["Nb", 0.3307, 0.4164, 0.7526], ["O", 0.5951, 0.5984, 0.6774], ["O", 0.4083, 0.6151, 0.1786], ["O", 0.0499, 0.9362, 0.6657], ["O", 0.9179, 0.328, 0.8862], ["O", 0.7608, 0.6077, 0.3421], ["O", 0.3674, 0.4659, 0.6101], ["O", 0.2525, 0.1271, 0.1469], ["O", 0.7039, 0.7865, 0.7591], ["O", 0.0568, 0.1454, 0.7478], ["O", 0.9236, 0.5715, 0.1522], ["O", 0.4097, 0.1539, 0.3127], ["O", 0.2144, 0.487, 0.015], ["O", 0.7845, 0.583, 0.8147]]}, "run_times": ["r²SCAN and HSE06 on the channel's crystal in our DFT code (8 atoms): 8 s on 16 vCPUs (Intel Xeon).", "melt and quench of the insulator on the channel with PET-MAD, 10 runs (273 atoms): 707 to 6,303 s each on 16 vCPUs (AMD EPYC, Intel Xeon).", "r²SCAN relaxation of the stack in our DFT code, 10 runs (369 atoms): 244 to 943 s each on 16 vCPUs (AMD EPYC, Intel Xeon).", "melt, quench and vibrations of the glass with PET-MAD, on its energy's gradient, 6 runs (100 atoms): 3,051 to 4,441 s each on 4 vCPUs (AMD EPYC).", "r²SCAN relaxation of the glass in our DFT code, 6 runs (100 atoms): 142 to 610 s each on 16 vCPUs (AMD EPYC, Intel Xeon).", "levels of the glass in our DFT code, once with HSE06 and twice with dielectric-dependent PBE0, 6 runs (100 atoms): 265 to 625 s each on 16 vCPUs (AMD EPYC, Intel Xeon)."]}